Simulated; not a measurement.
{"fragment": "Si2Cl6", "formula": "Si2Cl6", "covered_by": "(Cp)*, 3 in the cell, or 1.9 a nm²", "abbreviations": {"Cp": "cyclopentadienyl, C5H5"}, "face": "CoSi(100)", "about": "Part of a network of reactions for the thermal atomic layer deposition of CoSi on itself. The slab was cut from the crystal at rev-vdW-DF2's lattice (a = 4.419 Å), and is 7.5 Å thick, with its lowest 50% of atoms held and Co and Si outermost. In rev-vdW-DF2 it had the lowest surface energy, by only 1 to 3%, of 29 endings of 6 low-index faces that aren't polar, each in its smallest cell, at chemical potentials midway between those of the film's equilibria with its two neighbouring solids. In rev-vdW-DF2's tests of this slab with Cl, CO and an adatom, a finer k-mesh than the energies' moved an energy of adsorption by up to 0.008 eV (0.5%), a wider cell (where the site was the same) by 0.005 eV (0.3%), and more held layers by 0.01 eV (0.7%), where the percentages are of those energies' mean size. The clean slab has no moment in rev-vdW-DF2, but r²SCAN+rVV10 has a magnetic state that is 20 meV an atom lower, which isn't used.", "method": "Plane-wave PAW DFT in our DFT code. rev-vdW-DF2 made the structures and vibrations, from starts that learned potentials proposed, and r²SCAN+rVV10, optB88-vdW and RPBE are single points on those structures. optB88-vdW is close kin to rev-vdW-DF2, so their agreement shows little. RPBE has no dispersion, so it binds large fragments too weakly, to the slab and to each other. A star marks what is adsorbed. Energies are electronic, with no zero-point energy unless they say so. PET-MAD ran with D3 dispersion. The slab is Co64Si64, with its lowest 64 atoms held, in a cell of 1.56 nm² by 27.5 Å, with a dipole correction. Its k-mesh is 2×2 shifted for structures and 2×2 shifted for energies, which are extrapolated from a Gaussian smearing of 0.2 eV. Each energy had a search for lower electronic states. rev-vdW-DF2's also tested for a magnet, and the other methods have spin only where it found one. In a bond or a structure the slab's atoms are marked (s) and the layer's (l), and z is from the slab's highest atom under the layer alone. Atoms count as bonded within 1.22 times the sum of their covalent radii plus 0.1 Å, and hollows of different stacking aren't told apart. Wavenumbers are with the slab held still, so by the reduced mass the stretch of a bond to one of its atoms is too low, by up to about half where that atom is much the lighter. The layer is held still too, so the stretch of a heavy atom's bond to one of its light atoms can be several times too low. The layer's copies are spectators, and whatever the equation names is added to them. Every structure has that same count, which stay whole on the slab but are arranged anew, and its energy is taken against the layer alone, as its own search arranged it, which needn't be the lowest way. What is added can squeeze the spectators into the rest of a small cell, which can cost more than on a wide face at this coverage. Only a metal atom that is added, bare or in a complex, may bond to spectators, and not if one of its ligands is their like. Any other bond to one counts as another species, and so as another step. Whether such a layer would form, or last at a process's temperature, isn't tested here.", "the_layer_alone_in_rev-vdW-DF2": {"copies_by_their_bonds": {"C to 1 Co (×2); C to 1 Si": 3}}, "known_errors": ["Against 9 binding energies of H, O and small molecules on Ru, Rh and Ir, derived from measurements, the mean absolute error was 0.33 eV (29% of the mean size) in rev-vdW-DF2, 0.49 (43%) in r²SCAN+rVV10, 0.33 (29%) in optB88-vdW and 0.29 (25%) in RPBE. In rev-vdW-DF2, all of them were too strong. RPBE's error is mostly that of NH₃ and two alkanes, which it binds too weakly or not at all. In rev-vdW-DF2, 7 differences between them of over 0.2 eV (0.61 on average) were 25% off, and 100% had the right sign. So rev-vdW-DF2 missed our pass mark (0.2 eV and 25%, with differences under 50% off and 85% right in sign). Trends between faces are barely tested. No measured case had a halogen, a precursor or a large ligand, or was on Mo or a compound.", "That check is of clean faces. Among spectators only two values were checked, water's binding among O on Ru and CO's barrier to burning among O on Rh (with 0.44 of a layer, against the measured 0.5), and the mean absolute error was 0.18 eV (20% of the mean size) in rev-vdW-DF2, 0.33 (37%) in r²SCAN+rVV10, 0.18 (21%) in optB88-vdW and 0.27 (30%) in RPBE. These are too few for a pass.", "A lower arrangement may exist. A fragment that is no step's reactant has seldom had such a start.", "Of 161 random states and tops on covered faces, a search twice as long from another seed found one lower by over 0.1 eV for 29 (18%), by 1.12 eV at most, and only a higher one for 25. It found one for 1 of the 2 that had none.", "In 14 random cases with no spin in the narrower cells, VASP's r²SCAN+rVV10 gave the saddles' heights over their two ends within 0.008 eV of this program's on average (1.0% of their mean size), and 0.04 eV at worst."], "search": "The learned potential PET-MAD relaxed 56 starts, and then 48 changes to the lowest. The starts brought the free molecule down onto the layer or into a hole in it, or took its poses from the clean face, so a lower form may lie behind a barrier. Some were set aside, as it broke up (3 starts). Another learned potential relaxed the lowest again. DFT relaxed 5 of the proposed structures.", "reaction": "Si2Cl6(g) → Si2Cl6*", "its_energy_eV": {"covered": {"rev-vdW-DF2": -1.92, "r²SCAN+rVV10": -1.98, "optB88-vdW": -2.06, "RPBE": 0.14, "range": "2.20 eV, 144% of their mean size (0.14 eV without RPBE)", "signs": "differ, but only by RPBE's"}}, "entrance": "PET-MAD pressed the molecule through the layer onto the slab and lifted it off in several ways, and DFT relaxed only the highest point of the lowest one or two, with the height of its centre held and springs that keep its bonds from stretching far, which can raise it. A point whose layer then moved by over 0.8 Å is passed over, so the easiest way in may be lower. It lay 3.8 Å from the slab, and at -0.41 eV against the free molecule in rev-vdW-DF2. So no clear barrier over the gas was seen, but the potential may hide one further in. The layer moved by up to 0.3 Å in that relaxation, so a point further in may lie higher.", "in_rev-vdW-DF2": {"bonded": "Si to 1 Co; Cl to 1 Co (×2)", "bonds_to_the_slab_Å": {"Si2–Co(s)": [2.27], "Cl3–Co(s)": [2.3], "Cl4–Co(s)": [2.37]}, "own_bonds_Å": {"Cl1–Si2": 2.13, "Si2–Cl3": 2.38, "Si2–Cl4": 2.44, "Si2–Si5": 2.38, "Si5–Cl6": 2.06, "Si5–Cl7": 2.06, "Si5–Cl8": 2.09}, "bader_charge_e": -0.76, "bader_charges_e": {"Cl1": -0.72, "Si2": 1.35, "Cl3": -0.62, "Cl4": -0.58, "Si5": 1.98, "Cl6": -0.72, "Cl7": -0.72, "Cl8": -0.74}, "work_function_eV": {"the_layer_alone": 4.33, "with_it": 4.96}, "wavenumbers_cm-1": "19 32 37 65 81 89 96 100 118 120 147 169 173 183 192 205 229 232 267 367 446 511 540 557", "to_the_nearest_spectators_Å": ["Cl4–H(l) 2.61", "Cl3–H(l) 2.61", "Cl8–H(l) 2.69"], "structure_Å": "Cl1 0.00 0.00 3.11; Si2 1.32 -1.34 2.11; Cl3 -0.34 -3.04 2.03; Cl4 3.13 0.29 2.12; Si5 2.47 -2.33 3.93; Cl6 1.43 -3.85 4.87; Cl7 3.02 -1.01 5.41; Cl8 4.21 -3.22 3.21; Co(s) 2.26 -0.68 0.15; Co(s) -0.75 -3.72 -0.12; H(l) 5.67 -0.21 2.42; H(l) -0.10 -5.57 2.60; H(l) 6.76 -3.93 2.70"}, "notes": ["So that value says nothing of the layer's effect, and isn't given."], "run_times": ["a search for a fragment's layers with the learned potential PET-MAD (228 atoms): 5,561 s on 16 vCPUs (AMD EPYC).", "anneals by molecular dynamics, and relaxations with a learned potential, and not DFT (158 atoms): 165 s on one shared H100.", "relaxations with a learned potential, and not DFT, 2 runs (158 to 166 atoms): 2 s each on one shared H100.", "rev-vdW-DF2 relaxation of a slab in our DFT code, 9 runs (158 to 166 atoms): 248 to 1,387 s each on 16 vCPUs (AMD EPYC, Intel Xeon).", "rev-vdW-DF2 single point on a slab in our DFT code, with a search for lower electronic states, 7 runs (158 to 166 atoms): 51 to 3,997 s each on 16 vCPUs (AMD EPYC, Intel Xeon).", "a search for a fragment's poses with the learned potential PET-MAD (136 atoms): 1,127 s on 16 vCPUs (AMD EPYC).", "a search for a fragment's poses among spectators with the learned potential PET-MAD (166 atoms): 2,504 s on 16 vCPUs (Intel Xeon).", "r²SCAN+rVV10 single point on a slab in our DFT code, with a search for lower electronic states, 4 runs (158 to 166 atoms): 270 to 430 s each on 16 vCPUs (AMD EPYC, Intel Xeon).", "optB88-vdW single point on a slab in our DFT code, with a search for lower electronic states, 4 runs (158 to 166 atoms): 66 to 147 s each on 16 vCPUs (AMD EPYC, Intel Xeon).", "RPBE single point on a slab in our DFT code, with a search for lower electronic states, 4 runs (158 to 166 atoms): 57 to 104 s each on 16 vCPUs (AMD EPYC, Intel Xeon).", "rev-vdW-DF2 force constants of an adsorbate by finite differences in our DFT code, 2 runs (166 atoms): 900 to 2,557 s each on 16 vCPUs (Intel Xeon).", "rev-vdW-DF2 relaxation with a molecule's height held in our DFT code, with the learned potential PET-MAD choosing the steps, 2 runs (166 atoms): 146 to 239 s each on 16 vCPUs (AMD EPYC, Intel Xeon)."]}